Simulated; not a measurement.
{"step": "Rh(EtCp)(CO)2* + H* → Rh(CO)2* + EtCpH*", "covered_by": "H*, 16 in the cell, or 10.2 a nm²", "abbreviations": {"EtCpH": "1-ethylcyclopentadiene, C7H10", "EtCp": "ethylcyclopentadienyl, C7H9"}, "face": "Rh(111)", "about": "Part of a network of reactions for the thermal atomic layer deposition of Rh on itself. The slab was cut from the crystal at rev-vdW-DF2's lattice (a = 3.811 Å), and is 6.6 Å thick, with its lowest 50% of atoms held. In rev-vdW-DF2's tests of this slab with Cl, CO and an adatom, a finer k-mesh than the energies' moved an energy of adsorption by up to 0.01 eV (0.6%), a wider cell (where the site was the same) by 0.04 eV (2.1%), and more held layers by 0.06 eV (3.0%), where the percentages are of those energies' mean size. The clean slab has no moment in rev-vdW-DF2, but r²SCAN+rVV10 has a magnetic state that is 3 meV an atom lower, which isn't used.", "method": "Plane-wave PAW DFT in our DFT code. rev-vdW-DF2 made the structures and vibrations, from starts that learned potentials proposed, and r²SCAN+rVV10, optB88-vdW and RPBE are single points on those structures. optB88-vdW is close kin to rev-vdW-DF2, so their agreement shows little. RPBE has no dispersion, so it binds large fragments too weakly, to the slab and to each other. A star marks what is adsorbed. Energies are electronic, with no zero-point energy unless they say so. PET-MAD ran with D3 dispersion. The slab is Rh100, with its lowest 50 atoms held, in a cell of 1.57 nm² by 25 Å, with a dipole correction. Its k-mesh is 2×2 shifted for structures and 3×3 for energies, which are extrapolated from a Gaussian smearing of 0.2 eV. Each energy had a search for lower electronic states. rev-vdW-DF2's also tested for a magnet, and the other methods have spin only where it found one. In a bond or a structure the slab's atoms are marked (s) and the layer's (l), and z is from the slab's highest atom under the layer alone. Atoms count as bonded within 1.22 times the sum of their covalent radii plus 0.1 Å, and hollows of different stacking aren't told apart. Wavenumbers are with the slab held still, so by the reduced mass the stretch of a bond to one of its atoms is too low, by up to about half where that atom is much the lighter. The layer is held still too, so the stretch of a heavy atom's bond to one of its light atoms can be several times too low. The layer's copies are spectators, and whatever the equation names is added to them. Every structure has that same count, which stay whole on the slab but are arranged anew, and its energy is taken against the layer alone, as its own search arranged it, which needn't be the lowest way. What is added can squeeze the spectators into the rest of a small cell, which can cost more than on a wide face at this coverage. Only a metal atom that is added, bare or in a complex, may bond to spectators, and not if one of its ligands is their like. Any other bond to one counts as another species, and so as another step. Whether such a layer would form, or last at a process's temperature, isn't tested here. Each reactant and product is at its lowest found, in a cell of its own with the whole layer. But Rh(EtCp)(CO)2* was sought by landing the free molecule, so a lower form may lie behind a barrier. A path may pass through such a form, and the values still count from the given one.", "the_layer_alone_in_rev-vdW-DF2": {"copies_by_their_bonds": {"H to 3 Rh": 16}}, "search": "The learned potential PET-MAD began 64 scans, tried tops in 32 further arrangements of the spectators, and refined the lowest. DFT tried 2 of its lowest paths, and a lower one may exist. Moves between sites, of the spectators too, are taken to be faster than the step.", "known_errors": ["Against 15 barriers of small molecules on Ru, Rh, Ir and NiAl, derived from measurements (three are those of functionals that match molecular beams, one of them RPBE), the mean absolute error was 0.41 eV (46% of the mean size) in rev-vdW-DF2, 0.50 (55%) in r²SCAN+rVV10, 0.35 (39%) in optB88-vdW and 0.16 (18%) in RPBE. On average rev-vdW-DF2 put the 7 from the gas 0.56 eV (77%) too low, the 5 splittings on the surface 0.29 eV (31%) too low and the 3 recombinations 0.28 eV (22%) too high. In rev-vdW-DF2, 29 differences between them of over 0.2 eV (0.87 on average) were 58% off, and 86% had the right sign. So rev-vdW-DF2 missed our pass mark (0.2 eV and 25%, with differences under 50% off and 85% right in sign). RPBE met it. Trends between faces are barely tested. No measured case had a halogen, a precursor or a large ligand, or was on Mo or a silicide.", "In all 26 whole reactions that were checked against tabulated enthalpies (of metal halides, carbonyls and RuO₄), all four methods put the way from the gaseous precursor to the film too far uphill, by a mean 1.6 to 1.9 eV a molecule (47% to 57% of the mean size). Their spread doesn't show this error, and how it's shared among the steps is unknown.", "That check is of clean faces. Among spectators only two values were checked, water's binding among O on Ru and CO's barrier to burning among O on Rh (with 0.44 of a layer, against the measured 0.5), and the mean absolute error was 0.18 eV (20% of the mean size) in rev-vdW-DF2, 0.33 (37%) in r²SCAN+rVV10, 0.18 (21%) in optB88-vdW and 0.27 (30%) in RPBE. These are too few for a pass.", "A lower arrangement may exist. A fragment that is no step's reactant has seldom had such a start.", "Of 161 random states and tops on covered faces, a search twice as long from another seed found one lower by over 0.1 eV for 29 (18%), by 1.12 eV at most, and only a higher one for 25. It found one for 1 of the 2 that had none.", "In 14 random cases with no spin in the narrower cells, VASP's r²SCAN+rVV10 gave the saddles' heights over their two ends within 0.008 eV of this program's on average (1.0% of their mean size), and 0.04 eV at worst."], "outcome": "The top is a saddle that was converged on DFT's forces, with a negative curvature along its mode. DFT relaxations from its two sides gave the structures before and after it. Those could stop at 0.05 eV/Å, so either may be a shelf and no true minimum.", "top_above_the_reactants_eV": {"covered": {"rev-vdW-DF2": 1.9, "r²SCAN+rVV10": 1.95, "optB88-vdW": 1.89, "RPBE": 2.23, "range": "0.34 eV, 17% of their mean size (0.06 eV without RPBE)"}}, "rates": {"about": "By transition-state theory, at kT/h over the highest in free energy of the top and the two sides, with no tunnelling, diffusion or count of equivalent paths. Where two fragments meet, a constant is per site, and is to be multiplied by both coverages. The adsorbate's atoms vibrate harmonically on a rigid slab, with imaginary modes and those under 50 cm⁻¹ raised to that, which understates the entropy of what is loosely bound. They leave out the layer's own vibrations and the entropy of its arrangements. The products apart have no energy here, so no rise to them is counted.", "°C": [200, 300, 400], "forward": {"rev-vdW-DF2_zero_point_change_to_the_top_eV": -0.12, "rev-vdW-DF2_prefactor_over_the_top_at_300_°C_per_s": "1.8e+13", "log10_rate_constant_per_s": {"rev-vdW-DF2": [-5.8, -2.4, 0.0], "r²SCAN+rVV10": [-6.4, -2.9, -0.4], "optB88-vdW": [-5.6, -2.3, 0.1], "RPBE": [-9.3, -5.3, -2.4], "range": [3.7, 3.0, 2.5], "range_without_RPBE": [0.8, 0.6, 0.5]}}}, "in_rev-vdW-DF2": {"apart": {"Rh(EtCp)(CO)2*": "Rh to 3 Rh; C to 1 Rh (×2)", "H*": "H to 3 Rh"}, "along_the_path": {"before": {"eV_against_the_top_on_the_structures_mesh": -0.79, "parting_Rh1–C10_Å": 2.27, "forming_C10–H22_Å": 2.92, "bonded": "Rh to 3 Rh; C to 1 Rh (×4); H to 3 Rh"}, "top": {"eV_against_the_top_on_the_structures_mesh": 0.0, "parting_Rh1–C10_Å": 2.37, "forming_C10–H22_Å": 1.55, "bonded": "Rh to 3 Rh; C to 1 Rh (×4); H to 1 Rh"}, "after": {"eV_against_the_top_on_the_structures_mesh": -0.41, "parting_Rh1–C10_Å": 2.84, "forming_C10–H22_Å": 1.14, "bonded": "Rh to 3 Rh; C to 1 Rh (×4)"}}, "at_the_top": {"bonds_to_the_slab_Å": {"Rh1–Rh(s)": [2.61, 2.7, 2.76], "C12–Rh(s)": [2.27], "C14–Rh(s)": [2.28], "C18–Rh(s)": [1.95], "C20–Rh(s)": [1.97], "H22–Rh(s)": [1.79]}, "own_bonds_Å": {"C2–C6": 1.53, "C6–C9": 1.5, "Rh1–C10": 2.37, "C9–C10": 1.46, "C10–C12": 1.5, "C12–C14": 1.43, "C9–C16": 1.38, "C14–C16": 1.45, "Rh1–C18": 2.04, "C18–O19": 1.18, "Rh1–C20": 1.99, "C20–O21": 1.18, "Rh1–H22": 1.77}, "bader_charge_e": -0.18, "bader_charges_e": {"Rh1": 0.32, "C2": 0.03, "C6": 0.05, "C9": -0.01, "C10": -0.15, "C12": -0.07, "C14": -0.08, "C16": -0.06, "C18": 0.81, "O19": -1.08, "C20": 0.83, "O21": -1.09}, "work_function_eV": {"the_layer_alone": 5.46, "with_it": 4.83}, "wavenumbers_cm-1": "613i 40 52 60 65 80 89 94 114 129 149 191 208 216 220 256 297 353 363 374 380 384 421 425 474 516 556 595 646 752 764 772 813 838 860 889 958 960 1004 1036 1051 1054 1137 1198 1217 1235 1279 1299 1336 1358 1364 1410 1433 1441 1481 1778 1796 2860 2888 2959 2978 2984 3028 3052 3112 3123", "to_the_nearest_spectators_Å": ["H17–H(l) 2.33", "C12–H(l) 2.48", "H13–H(l) 2.57"]}}, "notes": ["Some of the clean face's values are from a cell of another width.", "The clean face's top is no saddle."], "doubts": ["Some of these results are doubtful; see the notes after them."], "notes_on_the_results": {"doubts": ["On PET-MAD 13 of 112 starts of Rh(EtCp)(CO)2* on the clean face broke up, so it may split as it lands. Its state is only the lowest that stayed whole."]}, "run_times": ["a search for a fragment's layers with the learned potential PET-MAD (137 atoms): 1,607 s on 16 vCPUs (AMD EPYC).", "anneals by molecular dynamics, and relaxations with a learned potential, and not DFT (116 atoms): 69 s on one shared H100.", "relaxations with a learned potential, and not DFT (116 atoms): 1 s on one shared H100.", "rev-vdW-DF2 relaxation of a slab in our DFT code, 4 runs (116 atoms): 57 to 90 s each on 16 vCPUs (AMD EPYC).", "rev-vdW-DF2 single point on a slab in our DFT code, with a search for lower electronic states, 3 runs (116 atoms): 55 to 724 s each on 16 vCPUs (AMD EPYC).", "a search for a fragment's poses with the learned potential PET-MAD (121 atoms): 2,122 s on 16 vCPUs (AMD EPYC).", "a search for a step's saddles with the learned potential PET-MAD, 2 runs (122 to 138 atoms): 5,405 to 6,365 s each on 16 vCPUs (AMD EPYC).", "a search for a fragment's poses among spectators with the learned potential PET-MAD (137 atoms): 1,742 s on 16 vCPUs (Intel Xeon).", "rev-vdW-DF2 search for a saddle and its ends in our DFT code, with the learned potential PET-MAD choosing the steps (138 atoms): 1,864 s on 16 vCPUs (AMD EPYC).", "r²SCAN+rVV10 single point on a slab in our DFT code, with a search for lower electronic states, 2 runs (116 to 138 atoms): 367 to 389 s each on 16 vCPUs (AMD EPYC).", "optB88-vdW single point on a slab in our DFT code, with a search for lower electronic states, 2 runs (116 to 138 atoms): 78 to 331 s each on 16 vCPUs (AMD EPYC, Intel Xeon).", "RPBE single point on a slab in our DFT code, with a search for lower electronic states, 2 runs (116 to 138 atoms): 70 to 99 s each on 16 vCPUs (AMD EPYC).", "a run of our DFT code that needed more memory (138 atoms): 864 s on 16 vCPUs (AMD EPYC).", "rev-vdW-DF2 single point on a slab in our DFT code, with a search for lower electronic states (138 atoms): 485 s on 32 vCPUs (AMD EPYC).", "rev-vdW-DF2 force constants of an adsorbate by finite differences in our DFT code, 4 runs (138 atoms): 1,056 to 3,150 s each on 16 vCPUs (AMD EPYC, Intel Xeon)."]}